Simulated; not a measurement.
{"material": "amorphous Al₅₆Zr₃₉Hf₅ oxide", "nominal_atomic_percent": {"Al": 20.59, "Hf": 1.84, "O": 63.24, "Zr": 14.34}, "how_its_cells_were_made": "The learned potential PET-MAD-S 1.6 cooled 6 melts of about 99 atoms (starting temperature 3400 to 4000 K) at 75 to 87 K/ps, with its pressure corrected to DFT's, to 45% of their starting temperature, and then to 300 K in a few ps. VASP, in r²SCAN+rVV10 without spin, then relaxed each glass's atoms and volume at 0 K. Springs kept the hot anions from pairing. So fast a quench leaves more disorder than a real glass has, and the composition may really crystallise or unmix.", "cell": "Number 4 of 6. One cell's values scatter about the glass's.", "atoms_in_the_cell": {"Al": 22, "Hf": 1, "O": 65, "Zr": 15}, "structure": {"method": "A learned potential's quench, last relaxed in r²SCAN+rVV10 by our DFT code.", "cubic_cell_side_angstrom": 10.435, "positions_angstrom": {"Al": [[4.68, 2.88, 7.06], [2.64, 9.21, 8.85], [7.53, 3.36, 8.57], [2.29, 5.62, 2.68], [6.17, 7.71, 5.29], [1.7, 3.64, 0.34], [7.2, 0.97, 0.92], [9.78, 4.95, 8.96], [0.01, 0.68, 1.24], [5.58, 2.35, 3.22], [2.9, 1.81, 9.03], [4.34, 7.41, 7.66], [5.57, 0.39, 4.9], [6.89, 7.79, 8.29], [9.79, 5.81, 1.24], [7.85, 5.47, 6.29], [8.97, 3.17, 0.68], [0.62, 9.81, 3.92], [0.23, 6.44, 4.43], [10.33, 1.72, 8.93], [4.91, 5.26, 4.58], [7.09, 6.18, 0.53]], "Hf": [[0.59, 3.03, 3.25]], "O": [[4.99, 9.12, 4.81], [9.86, 7.67, 0.79], [9.95, 0.26, 9.9], [8.31, 4.8, 7.84], [4.19, 4.16, 5.8], [8.07, 6.39, 2.19], [10.43, 8.72, 7.28], [9.39, 4.22, 2.19], [1.5, 2.59, 5.16], [1.57, 6.76, 5.67], [7.53, 8.44, 4.37], [3.56, 6.16, 3.79], [9.76, 0.22, 5.04], [2.9, 8.45, 7.22], [2.21, 0.35, 8.31], [1.31, 8.27, 9.51], [0.54, 5.02, 0.03], [1.91, 9.9, 5.28], [2.04, 8.68, 3.23], [5.58, 6.61, 8.68], [5.62, 7.12, 1.12], [9.12, 5.72, 4.97], [8.51, 5.14, 0.05], [7.45, 7.22, 6.67], [2.18, 3.96, 2.11], [0.43, 2.47, 1.15], [9.84, 6.72, 8.63], [7.57, 7.7, 9.95], [6.51, 0.08, 9.95], [3.38, 4.19, 10.11], [8.75, 1.52, 1.49], [7.44, 3.81, 5.61], [5.79, 4.89, 0.35], [2.87, 2.64, 7.29], [7.24, 2.7, 10.29], [4.27, 1.31, 3.78], [7.65, 1.87, 7.62], [5.13, 1.3, 6.36], [10.21, 1.52, 7.19], [10.07, 8.18, 4.39], [5.55, 8.86, 7.63], [4.67, 1.57, 8.8], [3.07, 6.25, 8.35], [7.25, 9.69, 1.77], [8.05, 9.28, 8.04], [6.81, 1.51, 4.13], [1.38, 2.57, 9.34], [7.21, 10.39, 5.97], [4.63, 6.93, 5.95], [3.97, 8.53, 9.75], [9.26, 2.92, 4.21], [2.74, 6.63, 1.2], [5.73, 1.82, 1.57], [3.31, 1.86, 0.45], [1.21, 1.02, 3.09], [6.53, 6.0, 4.7], [10.1, 9.66, 2.33], [5.76, 3.68, 8.26], [1.69, 10.18, 0.89], [4.26, 9.65, 1.89], [5.77, 4.07, 3.38], [0.6, 6.44, 2.59], [1.17, 4.81, 4.27], [9.37, 3.13, 9.32], [0.76, 4.88, 7.51]], "Zr": [[8.3, 1.81, 5.63], [5.54, 8.99, 0.61], [3.1, 8.17, 4.97], [5.15, 3.02, 10.32], [3.1, 0.74, 2.09], [1.21, 6.96, 7.72], [2.08, 4.3, 6.1], [4.16, 6.09, 10.19], [1.52, 1.02, 6.42], [8.85, 9.04, 6.0], [1.4, 8.19, 1.3], [8.49, 8.41, 2.64], [6.27, 0.33, 7.91], [7.9, 4.57, 3.71], [9.53, 8.64, 9.31]]}}, "density": {"method": "The volume that VASP's r²SCAN+rVV10 gave after the learned potential's quench.", "known_error": "It was 4% from the measured density (root mean square) in 45 oxide glasses and dense films.", "g_per_cm3": 4.65}, "thermal_conductivity": {"method": "Calculated by the harmonic theory of Allen and Feldman, in r²SCAN+rVV10 without spin, by our plane-wave PAW DFT code. That relaxed the cell's atoms again at its volume, to 0.003 eV/Å, and found its force constants by perturbation theory, at 500 eV and Γ. They were interpolated to 4×4×4 wavevectors, with the long-ranged forces of the Born charges. A mode's diffusivity sums its couplings to the others by the heat flux, and we gave that sum's delta function a Gaussian's standard deviation of 1.3 meV, which is four spacings of the lower half of the modes. The modes have Bose–Einstein statistics, and the structure is frozen at every temperature. Anharmonicity, the long free paths of sound waves, any electrons' heat and a film's interfaces are left out.", "known_error": "It usually reads low, and it failed its check on films. For about 55 bulk oxide glasses at room temperature, it gave a median 0.8 of the measured value, and 0.65 to 1.1 for eight in ten. About a quarter of those were measured as diffusivities, which we multiplied by our own heat capacities. For 19 oxide and nitride films the median was 0.8 too, but that range was 0.5 to 1.6, and it predicted the changes between one laboratory's films no better than assuming none. In–Zn and In–Ga–Zn oxides read 0.45 to 0.75, and no oxide of Hf or Zr could be checked. Other temperatures are nearly unchecked, and the cold values can be much lower still, as Si₃N₄'s was at 100 K.", "at_300_k_w_per_m_k": 1.19, "along_x_y_and_z_at_300_k_w_per_m_k": [1.16, 1.22, 1.19], "by_temperature_w_per_m_k": {"100 K": 0.464, "150 K": 0.72, "200 K": 0.924, "250 K": 1.08, "300 K": 1.19, "400 K": 1.33, "500 K": 1.42, "600 K": 1.47}}, "dielectric_response": {"method": "Perturbation theory in r²SCAN+rVV10 by our DFT code, on a shifted 2×2×2 mesh, with the ions' part from the harmonic modes at Γ. One soft mode can dominate that part in a cell.", "known_error": "These weren't themselves checked against measurements. In 356 oxide cells both constants were a median 2% above those of a method in VASP, whose static constant erred by about 25% against measured oxides. That one was 1.6 to 1.8 times too high for five of nine films with much La or Zr, and only 0.4 to 0.6 of the four highest measured constants, those of Nb₂O₅, SrTa₂O₆, LaLuO₃ and a bismuth borate.", "electronic_dielectric_constant": 3.81, "static_dielectric_constant": 15.6, "mean_born_charges_e": {"Al": 2.99, "Hf": 4.9, "O": -2.2, "Zr": 4.83}}, "run_times": ["r²SCAN+rVV10 relaxation, perturbation theory with a field and Allen–Feldman sums in our DFT code (103 atoms): 525 s on 16 vCPUs (AMD EPYC)."]}